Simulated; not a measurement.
{"formula": "BaY2O4", "space_group": "Pnma", "property": "point defect", "of": {"defect": "K on Ba's site"}, "method": {"name": "r²SCAN supercell at one k-point, searched from several starting structures in PBEsol, relaxed in VASP, given its energies by single points in our DFT code, corrected for its size, and set against HSE06's band edges, with VASP's changes of energy in a larger supercell of 168 atoms", "program": "VASP 6.6.1 for the supercells' structures, with our DFT code for their energies, our DFT code for the band edges and the permittivity, and pydefect 0.10.1 for the correction", "known_error": "Twenty-four acceptors' levels were 0.26 eV from measured ones on average, and mostly too deep, and localised holes were up to 0.8 eV too deep; formation energies were 0.5 eV off for Schottky and Frenkel pairs, nearly all in halides, and a like calculation of neutral oxygen vacancies was 0.8 eV off; those tests had no larger supercell, with which 21 acceptors' error fell from 0.22 to 0.16 eV. All those tests but the oxygen vacancies' had VASP's energies for the supercells, and not our DFT code's. The cells weren't relaxed again in our DFT code, which would usually change the energies only slightly. A capture's relaxation and emission peak are more sensitive to that."}, "notes": ["Charges from +1 to −1 were calculated, in a supercell of 84 atoms whose images lie 10.4 Å apart. There, at one mean-value k-point, away from Γ, VASP relaxed 25 defect structures with PBEsol, and then, with r²SCAN, the best at each charge that the defect held. A relaxation stops, often at its first step in the second functional, once it is predicted to gain under 4 meV more in the first or 8 meV in the second, and that gain is counted. One that runs out of steps may have up to 50 meV left. The size correction (after Kumagai and Oba) uses a static permittivity of 17.5 to 18.7 by axis.", "The remaining notes are on the crystal's structure and ground state.", "The gap in r²SCAN is typically 20 to 30% too narrow, by our tests."], "caution": "Some of these results are doubtful; see the notes after them.", "structure": {"cell": {"a": 10.412, "b": 3.455, "c": 12.127}, "sites": [["Ba", "4c", 0.2468, 0.25, 0.1491], ["Y", "4c", 0.0735, 0.25, 0.3889], ["Y", "4c", 0.078, 0.25, 0.8911], ["O", "4c", 0.0709, 0.25, 0.5742], ["O", "4c", 0.2906, 0.25, 0.8405], ["O", "4c", 0.384, 0.25, 0.5183], ["O", "4c", 0.4813, 0.25, 0.283]], "relaxed_in": "r²SCAN", "starting_structure": "a calculated one from the Materials Project"}, "values": {"host_band_gap_eV": 4.84, "stable_charges": [1, 0, -1], "transition_levels": [{"charges": "+1/0", "above_valence_band_eV": null, "below_conduction_band_eV": null}, {"charges": "0/-1", "above_valence_band_eV": 0.75, "below_conduction_band_eV": 4.09, "kind": "hole localised at the defect"}], "formation_energy_with_fermi_level_at_valence_band_top_eV": {"+1": 0.9, "0": 1.3, "-1": 2.05}, "formation_energy_with_fermi_level_in_mid_gap_eV": -0.37, "growth_for_these_energies": {"favours_the_defect": "most", "chemical_potentials_from_elements_at_0_K_eV": {"K": -1.83, "Ba": -4.64}, "in_equilibrium_with": ["O₂ gas at 1000 K and 1 bar", "solid Y₂O₃ from the Materials Project", "solid KYO₂ from the Materials Project"]}, "unpaired_electrons": {"+1": 0, "0": 1, "-1": 0}, "capture_of_a_carrier": {"charge_before": 0, "captures": "electron", "zero_phonon_line_eV": 4.09, "relaxation_energy_eV": 1.2, "mean_phonon_energy_meV": 48, "huang_rhys_factor": 25.2, "classical_barrier_to_nonradiative_capture_eV": 1.75, "emission_peak_if_radiative_eV": 2.89, "emission_width_at_300_K_eV": 0.66}}, "ground_state": {"method": "r²SCAN", "program": "our DFT code", "energy_above_hull_meV_per_atom": 0, "magnetic_order": "none"}, "notes_on_the_results": {"notes": ["Aligned by the mean electrostatic potential, HSE06's valence-band top lies 0.76 eV below r²SCAN's, and its conduction-band bottom 0.27 eV above r²SCAN's, whose gap is 3.81 eV with the supercell's settings. Unless it is said below, a deep level stays put while those edges move, so its depth changes by that edge's shift.", "The formation energies and levels are from single points in our DFT code with r²SCAN, at the same k-point, on the structures that VASP relaxed: the perfect cell's and the defect's at charges of +1 and −1, and also as the trapped hole distorts it. The elements' energies are our DFT code's too, as the chemical potentials are. The structures, the spins, the orbitals that decide which states count, the changes in the larger supercell and the relaxation that follows a capture are VASP's. So are r²SCAN's own gap and band edges above, and the energy by which the perfect crystal traps a carrier, which therefore compares only roughly with the energies here.", "With r²SCAN, VASP also relaxed the states that are stable or nearly so in a larger supercell, of 168 atoms whose images lie 14.7 Å apart, and corrected them likewise. That changed their energies by −0.07 eV at +1, −0.03 eV at 0 with the hole trapped and −0.03 eV at −1. The results include those changes, while the structures, the relaxation that follows a capture and any other state's energy are the first cell's. Counting from the valence-band top, the first cell alone gave (+1/0) unsettled at 0.35 eV; (0/−1) at 0.75 eV.", "The level (+1/0) isn't settled, since if the localised hole comes out too deep, it comes out too near the valence band. The crossing (+1/−1) doesn't depend on that, and lies 0.58 eV above the valence-band top. At the level (0/−1) the hole is localised on a pair of O that were 2.86 Å apart. Its energy is taken from the orbital that it empties, in the distorted cell with that orbital filled, since r²SCAN would spread it out, and moves with the valence-band top from r²SCAN to HSE06.", "At a charge of −1, it has 8 O at 2.78 to 3.02 Å, 2 Y at 3.36 Å and 2 Ba at 3.38 Å, where Ba had 8 O at 2.71 to 2.93 Å, 2 Y at 3.43 Å and 2 Ba at 3.46 Å. At a charge of +1, it has 8 O at 2.51 to 2.96 Å, where Ba had 8 O at 2.71 to 2.93 Å, and one O atom has moved 1.5 Å off its site, and two O have formed a bond of 1.52 Å. At a charge of 0 the defect has the localised hole. It is shared by two O, which close from 2.86 to 2.52 Å and hold 48% and 33% of its orbital.", "At a charge of 0 the defect can capture an electron from the conduction-band bottom, which frees 4.09 eV. The atoms then move, by 3.0 amu^½ Å in mass-weighted distance, and give 1.20 eV to phonons, so the emission peaks at 2.89 eV. Of that relaxation, 0.31 eV is the correction for the cell's size, mostly for the ions' polarisation beyond it. The motion and its forces are only those within the cell. By the forces that set off that motion, the phonons' mean energy is 48 meV, and so the Huang–Rhys factor is 25. That makes the band 0.56 eV wide at half its height in the cold, and 0.66 eV at 300 K. The two states' parabolas cross 1.7 eV up, which is the classical barrier to capture without light. Any error in HSE06's gap passes into these energies. Stiff modes rule the phonons' mean energy, so the Huang–Rhys factor is a lower bound. In our tests in GaN, this method's emission peaks were 0.15 to 0.9 eV too low.", "By this method a hole also traps itself in the perfect crystal, by 0.46 eV, so no more than the rest of its depth binds it to the defect.", "These numbers aren't settled, and are only for information. Counted from the valence-band top, the runs put the level (+1/0) at 0.40 eV.", "O₂ is taken as no richer than at 1000 K and 1 bar, and all else is at 0 K. With the Fermi level less than 2.79 eV below the conduction-band bottom its energy is below zero, so it would form until it had pushed the Fermi level back.", "The charge 0 is stable by only 0.17 eV, which is within this method's error, so it may not be stable at all. This K has no valence electron left to give once the defect's charge is −1, so at +1 the further holes are on the host's atoms. Only the nearest neighbours are listed, so longer bonds may be left out. HSE06 often makes so wide a gap too narrow, by a few tenths of an eV or, in the widest, by over 2 eV, so levels may lie further from one edge or both than is given, and one just inside the true gap may be missed. The edges' error also passes into the formation energies of charged states, and of those with a shallow or localised carrier.", "The remaining notes are on the crystal's structure and ground state.", "Learned potentials relaxed some other structures of this formula and put them higher, and DFT didn't calculate them, so one may still be lower."]}, "run_times": {"this_property": ["Our DFT code, r²SCAN single point (28 atoms, 24 k-points): 22 s on 4 vCPUs (Intel Xeon 6975P-C).", "Our DFT code, HSE06 single point with band energies (28 atoms, 12 k-points, bands at 4 k-points): 2.0 min on 16 vCPUs (AMD EPYC).", "Our DFT code, r²SCAN single point with band energies (28 atoms, 48 k-points, bands at 4 k-points): 22 s on 4 vCPUs (Intel Xeon 6975P-C).", "Our DFT code, r²SCAN DFPT Γ-point phonons, permittivity and Born charges with their ground state (28 atoms, 24 k-points, further k-points of its own for the field's response): 56 s on 16 vCPUs (AMD EPYC).", "pydefect, finite-size charge corrections, 34 runs: 2 to 6 s each on 4 vCPUs, summing to 91 s.", "Our DFT code, r²SCAN single point, 4 runs (84 atoms, 1 k-point): from 24 s to 36 s (both of those: charged cell) on 4 vCPUs (Intel Xeon), summing to 2.1 min.", "Our DFT code, r²SCAN single point with band energies (28 atoms, 48 k-points, bands at 13 k-points): 39 s on 4 vCPUs (Intel Xeon).", "Its runs, timed or not, include those on the perfect crystal, and any on an element, but not those behind its hull of competing phases."]}}